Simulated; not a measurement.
{"film": "amorphous Sn–Zn oxide (Sn:Zn = 1:1)", "defect": "one added H", "series": "Added H atoms in amorphous Sn–Zn oxide (Sn:Zn = 1:1), from site to site", "method": "Plane-wave PAW DFT in our DFT code, at the one k-point (¼, ¼, ¼) and at the film's own fixed lattice. r²SCAN found the structures, with the middle of a smooth cutoff at 330 eV in the searches and then at 540 eV. HSE06, DD-PBE0 and HISS are single points at those structures, at 510 eV. DD-PBE0 has 1/ε∞ = 0.263 of exact exchange, by the film's calculated ε∞, and HISS is a double range-separated hybrid. An even number of electrons was relaxed without spin, and then tested for a lower magnetic state in r²SCAN, but in the hybrids only at saddles with a narrow gap. \"HSE06, relaxed\" is no single point, but has each structure converged again in HSE06. At each charge DFT relaxed starting structures about the site, and for a full shell that stayed there a learned potential proposed more. The lowest form at the site was taken, which needn't be the lowest in the cell. Where hops were searched, it then settled, step by step, into any lower minimum that it reaches with its electrons kept, either over less than 0.2 eV or, if that minimum is no hop away, by a way no higher than its lowest hop. Values are for the settled form unless they say otherwise. H was searched throughout one sphere, of radius 3.5 Å about an O, so its forms lie at different places. At +1 it's a hydroxyl. At −1 it was searched as H⁻ on metal, and separately as a hydroxyl beside two electrons that metals trap within 4.2 Å of the H, and a level takes the lower of those in each method unless it says otherwise. That second search mostly began by drawing two metals together as the O between them made way, or by making room for a lone pair on any Sn, Sb or Ge. It had no learned potential, hops or settling, so how fast its form arises is unknown, and charge 0 wasn't started from it. A formation energy has the Fermi level at the conduction edge, counts O from ½O₂ and H from ½H₂ at rest, and has Kumagai and Oba's correction for a charge's images. A level (q/q′) is the Fermi level at which those charges tie. Levels are counted from the same method's conduction edge in the perfect cell, with its atoms at rest, so a negative one is in the gap and a positive one in the band. That edge is at Γ, from a 2×2×2 mesh. Electrons that spread over more than a quarter of the atoms are the band's, and give no value. Atoms' shares and charges, lengths and harmonic wavenumbers are r²SCAN's. A free energy adds the ideal gas and three modes for each atom that comes or goes, and no other change in the film's vibrations or edges. To see whether the glass itself had relaxed, each full shell's form was undone, with any missing O put back in the best of up to 25 holes. A form one hop away wasn't, and may include such a gain. It's the end of one of the lowest few hops, and others may end lower. A metal counts as bonded to O and to H within 2.6 and 2.35 Å for Sn and 2.5 and 2.25 Å for Zn. A bond to O is broken or made if it passes that by 0.15 Å on both sides. Coordinates are in Å from the O, the vacant site, the H or the middle of two H.", "film's_making": "The film is modelled by 6 cubic and periodic cells of 155 atoms, with no surface and no hydrogen of their own. They're fully oxidised (Sn at +4, Zn at +2), so no cation dopes them, and they have no carriers. A learned potential cooled each from a melt, at 30 K/ps from 1,900 to 700 K, at no pressure. Its cations began mixed at random, and cells so small can't show whether they would separate. r²SCAN relaxed the cells to zero pressure, though a cube keeps a shear stress, mostly of 1 to 2 GPa, and aged them: it put a vacancy (neutral, and +2) or a proton at each O, or a hydride beside each metal atom, relaxed, undid that and relaxed again, and kept forms that were over 0.04 eV lower with no O–O or metal–metal bond. A wider search can still find lower ones. A sputtered or ALD film isn't made so, and its structure may differ.", "known_errors": "A random sample of defects was repeated, across some tens of amorphous oxides of In or Sn with various other cations. At the same structures, 34 r²SCAN levels differed in VASP by 0.03 eV, and 70 formation energies by 0.05 (root mean squares; 2 and 4% of the gap). From each method's conduction edge, 136 levels lay on average 0.53 eV higher in r²SCAN than in the RPA with G₀W₀'s edge, and 0.38 higher in HSE06 (20 and 14% of G₀W₀'s gap). DD-PBE0's and HISS's differed from the RPA's by 2 and 4% of it (root mean squares), though their gaps are 19 and 23% wider. None of those was a one-electron level, or that of a hydroxyl's own search. At 16 sites in ten oxides with other cations than In, Ga and Zn, about 50% more starts were added to r²SCAN's search for a hydroxyl at −1. Fourteen kept their energy within 0.05 eV. One came out 0.09 eV higher, and one 0.74 lower, which lowers its level by about a third of r²SCAN's gap. The following tests are of the same methods in amorphous In–Ga–Zn oxides. At 34 sites r²SCAN's search was repeated with twice the effort and another seed. Of their 60 forms, 49 kept their energy within 0.05 eV. Seven came out lower, by up to 0.4 eV (about 30% of r²SCAN's gap), and four higher, by up to 0.75. Forms in five compositions were relaxed again in cells eight times as large, in r²SCAN at the lower cutoff and with no new search. Some bare vacancies then gave their electrons to the band, and fell by 0.4 to 1.5 eV (30% of r²SCAN's gap or more), so the small cell can hold forms that a film wouldn't. They were all three neutral ones whose filled level lay within 0.3 eV of the conduction edge, three of 13 from there to 0.7, and seven of nine at +1 within 0.6, but none of 13 deeper forms. With electrons kept at the defect, 39 levels moved by 0.05 eV (root mean square; 4% of that gap), and 81 formation energies by 0.06, but 20 others, in which more than five atoms move over 0.5 Å, by 0.18 (15%). Those tests were made before the hydroxyl was searched at −1. With about twice the starts its energy stayed within 0.05 eV at 17 of 24 sites, fell at six, by up to 0.3 eV (about 25% of r²SCAN's gap), and rose at one, by 0.4. A site then also starts from the whole cell's other minima, which lowered about one in eight, by a median of 0.3 eV and up to 1.2. Others may be missed by as much. In cells eight times as large, 20 forms with two electrons trapped beside one H were relaxed again too. Five of the nine whose filled level lay over r²SCAN's conduction edge or within 0.3 eV of it gave them to the band, but none of 11 deeper ones. With their electrons kept, their levels moved by 0.05 eV (root mean square; 3% of r²SCAN's gap). With the hydroxyl, 13 r²SCAN levels differed in VASP by 0.02 eV (2% of the gap), and 11 lay on average 0.57 eV over the RPA's, HSE06's 0.36 over, DD-PBE0's 0.04 under and HISS's 0.06 over (19, 12, 1 and 2% of G₀W₀'s gap). The correction for images puts its whole charge at the H, which by a model of two point charges lowers its level by about 0.02 eV.", "lab_check": "Nothing that this method gives for defects in this film has been checked against measurements. Against six measured amorphous oxides with Sn or Mg, HSE06's gaps were on average 31% too narrow, and HISS's and DD-PBE0's 12 and 15% off (root mean squares). What follows is of the same method in oxides of In, Ga and Zn alone. We found no measured thermodynamic level or formation energy of this defect in an amorphous film, so those and their trends with composition are unchecked. r²SCAN and HSE06 make H a shallow donor in crystalline ZnO, In₂O₃ and β-Ga₂O₃, as H or muonium is observed to be, while DD-PBE0 and HISS put its (+1/−1) level 0.3 eV under β-Ga₂O₃'s conduction edge. In dense amorphous InGaZnO₄ each method makes the lowest H⁺ stabler than the lowest H⁻ up to the conduction edge, in all eight cells, and in HSE06 no neutral atom was stable at any of 58 sites, as measured carriers and muons imply. A hydroxyl beside two trapped electrons, which was searched after that check, is stabler than the cell's lowest H⁺ at the edge in one of them in DD-PBE0 and HISS, and in none in r²SCAN or HSE06. With no bar set, H⁻'s filled level there (at the 50 or so sites where it stood out from the valence band) was on average 27% shallower in HSE06 than a measured state that grows with H but may be OH's, and 3 to 6% deeper in HISS and DD-PBE0. Five of hydrogen's harmonic wavenumbers in crystalline ZnO and In₂O₃ were 5.3% from measured ones in r²SCAN (root mean square, with the stretches' anharmonicity taken out), which just misses our bar of 5%. HSE06's gap of amorphous InGaZnO₄ is 21% under measured ones, and DD-PBE0's and HISS's are 8 to 9% over.", "cell": {"atoms": "Sn31 Zn31 O93", "side_Å": 12.39, "film's_density_g/cm³": 6.2}, "site": "cell 2, site 108, an O that was chosen at random, apart from its cell's others", "cell's_gap_eV": {"r²SCAN": 1.05, "HSE06": 2.16, "DD-PBE0": 2.98, "HISS": 3.07, "HSE06, relaxed": 2.27}, "calculated_static_permittivity_in_the_correction": 13.5, "charges": [{"charge": "+1", "starting_structures": "55, of which 9 went to another place or bonding", "hydrogen_is": "a hydroxyl", "hydrogen": [{"nearest_O_Å": 1.002, "next_O_Å": 1.7, "between_those_O_Å": 2.69, "nearest_O's_metals": "Sn at 2.04 Å (6 O), Zn at 2.14 Å (5 O), Zn at 2.16 Å (5 O)", "Bader_charge_e": 0.63}], "from_the_chosen_site_Å": 1.2, "film's_change": {"furthest_move": "Zn by 0.96 Å", "move_over_0.5_Å": "1 Zn and 2 O", "bonds_broken": "2 Zn–O", "bonds_made": "1 Sn–O and 1 Zn–O"}, "atoms_within_3.5_Å_xyz": "H 0.00 0.00 0.00; O -0.80 0.45 -0.40; O 1.45 -0.38 0.81; Zn 0.11 1.68 -1.88; O 1.52 0.32 -2.02; Zn 1.10 0.91 2.21; Sn -2.30 -0.78 -1.04; O -0.97 0.73 2.42; Zn -1.48 2.13 0.77; Sn 2.90 -0.55 -0.60; O -0.50 -2.59 1.52; Zn 1.43 -2.44 1.19; O -0.41 3.05 -0.58; O -2.89 -0.93 0.88; Sn -1.68 -1.35 2.49; O -1.46 -0.80 -2.90", "H's_wavenumbers_cm⁻¹": [2996, 1130, 984], "formation_energy_eV": {"r²SCAN": -1.38, "HSE06": -1.17, "DD-PBE0": -0.82, "HISS": -0.82, "HSE06, relaxed": -1.11}, "of_which_the_images'_correction_in_r²SCAN_eV": 0.1}, {"charge": "0", "searched_without": "any start from the hydroxyl beside trapped electrons, which with one electron may be a form too, and the lowest", "starting_structures": "2, of which 1 gave electrons to the conduction band", "hydrogen_is": "H on metal", "hydrogen": [{"nearest_O_Å": 2.239, "its_metals": "Zn at 1.77 Å (4 O)", "Bader_charge_e": -0.11}], "from_the_chosen_site_Å": 2.53, "film's_change": {"furthest_move": "Zn by 0.10 Å"}, "formation_energy_eV": {"r²SCAN": 2.02, "HSE06": 2.29, "DD-PBE0": 2.29, "HISS": 2.36, "HSE06, relaxed": 2.27}}, {"charge": "−1", "searched_as": "H⁻ on metal", "starting_structures": "45, of which 4 went to another place or bonding and 14 gave electrons to the conduction band", "hydrogen_is": "H on metal", "hydrogen": [{"nearest_O_Å": 2.421, "its_metals": "Zn at 1.60 Å (3 O), Zn at 2.00 Å (4 O)", "Bader_charge_e": -0.43}], "from_the_chosen_site_Å": 2.74, "film's_change": {"furthest_move": "Zn by 1.01 Å", "move_over_0.5_Å": "1 Zn", "bonds_broken": "2 Zn–O", "bonds_made": "1 Zn–O"}, "atoms_within_3.5_Å_xyz": "H 0.00 0.00 0.00; Zn -0.71 -1.14 0.86; Zn 1.30 1.18 0.96; O 1.36 1.78 -0.91; O -0.37 1.10 2.21; Zn -1.16 -0.39 -2.22; O -2.21 -1.35 -0.76; O 0.29 -2.71 0.43; Zn 1.67 0.28 -2.19; O -2.14 1.28 -1.36; O 2.58 -0.91 -0.87; O 0.32 -1.64 -2.41; Zn -2.96 0.28 0.11; O 2.44 -0.31 1.84; Sn -0.63 2.64 -1.58; O -0.35 3.17 0.41; O 0.05 1.23 -3.03; Sn 1.67 -2.66 -0.95; O -2.24 -1.41 2.08", "H's_wavenumbers_cm⁻¹": [1652, 789, 593], "highest_filled_Kohn–Sham_level_with_over_8%_on_H,_where_near_or_over_the_valence_edge_eV": {"r²SCAN": -0.54, "HSE06": -1.42, "DD-PBE0": -2.21, "HISS": -2.15, "HSE06, relaxed": -1.55}, "formation_energy_eV": {"r²SCAN": 1.69, "HSE06": 1.54, "DD-PBE0": 1.17, "HISS": 1.06, "HSE06, relaxed": 1.48}, "of_which_the_images'_correction_in_r²SCAN_eV": 0.11, "to_add_for_a_free_energy_eV": {"for its H, against 0.05 bar of H₂": {"100 °C": 0.3, "250 °C": 0.42}}}, {"charge": "−1", "searched_as": "a hydroxyl beside two trapped electrons", "starting_structures": "119, of which 64 gave electrons to the conduction band, 14 trapped their charge elsewhere in the film and 2 went to another place or bonding. The structure given was relaxed from a minimum of another search in this cell", "hydrogen_is": "a hydroxyl", "hydrogen": [{"nearest_O_Å": 1.006, "next_O_Å": 1.58, "between_those_O_Å": 2.56, "nearest_O's_metals": "Zn at 2.04 Å (5 O), Sn at 2.19 Å (6 O), Sn at 2.27 Å (4 O)", "Bader_charge_e": 0.61}], "trapped_electrons": {"of_the_highest_filled_level": "Sn with 4 O has 15% (and gains 0.90 e), Zn with 3 O has 10% (and gains 0.25 e)", "closest_of_those_metals": "Sn–Zn at 2.67 Å, against 3.29 in the perfect film"}, "from_the_chosen_site_Å": 2.17, "film's_change": {"furthest_move": "O by 2.28 Å", "move_over_0.5_Å": "6 O, 2 Zn and 1 Sn", "bonds_broken": "4 Sn–O and 3 Zn–O", "bonds_made": "2 Sn–O and 3 Zn–O"}, "atoms_within_3.5_Å_xyz": "H 0.00 0.00 0.00; O -0.72 0.46 -0.53; O 1.37 -0.65 0.45; Zn 0.71 1.68 -1.32; Zn 1.21 0.82 1.89; O -0.88 0.88 2.08; Sn 0.65 -2.44 0.17; O 2.01 1.79 0.35; Sn -2.26 -0.92 -1.26; Sn -2.08 1.86 0.63; Zn 2.81 0.09 -0.69; Zn -1.23 -1.01 2.54; O -1.22 -2.69 -0.57; O -2.80 -1.06 0.75; O 0.00 -2.40 2.08; O 1.90 0.64 -2.48; O 1.46 -2.33 -1.76; O -1.17 -1.04 -2.92; O -3.10 1.03 -1.06", "H's_wavenumbers_cm⁻¹": [2876, 1285, 941], "trapped_electrons'_Kohn–Sham_level_eV": {"r²SCAN": -0.89, "HSE06": -1.67, "DD-PBE0": -2.45, "HISS": -2.36, "HSE06, relaxed": -1.7}, "formation_energy_eV": {"r²SCAN": 0.83, "HSE06": 0.52, "DD-PBE0": 0.15, "HISS": -0.02, "HSE06, relaxed": 0.48}, "of_which_the_images'_correction_in_r²SCAN_eV": 0.06, "relaxed_at_+1,_in_r²SCAN_at_the_lower_cutoff": {"over_the_form_given_at_+1_eV": 3.1, "film's_furthest_atom_from_its_first_place_Å": 2.22}}], "level_(+1/−1)_from_the_conduction_edge_eV": {"r²SCAN": 1.1, "HSE06": 0.85, "DD-PBE0": 0.48, "HISS": 0.4, "HSE06, relaxed": 0.8}, "that_level_with_each_form_at_−1_eV": {"searched as H⁻ on metal": {"r²SCAN": 1.54, "HSE06": 1.36, "DD-PBE0": 0.99, "HISS": 0.94, "HSE06, relaxed": 1.3}, "searched as a hydroxyl beside two trapped electrons": {"r²SCAN": 1.1, "HSE06": 0.85, "DD-PBE0": 0.48, "HISS": 0.4, "HSE06, relaxed": 0.8}}, "stable_charge_at_the_conduction_edge,_before_any_hop": {"r²SCAN": "+1", "HSE06": "+1", "DD-PBE0": "+1", "HISS": "+1", "HSE06, relaxed": "+1"}, "those_methods_agree_on_it": true, "notes": ["At charge +1, the film doesn't go back once the defect is undone, but in r²SCAN stays 0.10 eV over where it began.", "In the second form at −1, the film doesn't go back once the defect is undone, but in r²SCAN stays 2.29 eV over where it began."], "note_on_the_runs": "A run of rough relaxations has up to four, with the time of all and the steps of the longest.", "run_times": ["rough r²SCAN relaxations of a search, in our DFT code, 65 runs (155 to 156 atoms): 44 to 3,230 s each on 4 vCPUs (AMD EPYC, Intel Xeon).", "relaxations with a learned potential, and not DFT, 2 runs (156 atoms): 7 to 8 s each on one shared H100.", "r²SCAN relaxation and single point, in our DFT code, 7 runs (155 to 156 atoms): 155 to 416 s each on 8 vCPUs (AMD EPYC, Intel Xeon).", "single points in HSE06, DD-PBE0, HISS, with the search for lower states, in our DFT code, 5 runs (155 to 156 atoms): 36 to 69 s each on one H100.", "HSE06 relaxation and single point, in our DFT code, 5 runs (155 to 156 atoms): 21 to 44 s each on one H100.", "r²SCAN force constants by finite differences, in our DFT code, 3 runs (156 atoms): 278 to 486 s each on 8 vCPUs (AMD EPYC, Intel Xeon).", "the molecule H₂ in each method, in our DFT code (2 atoms): 148 s on 8 vCPUs (AMD EPYC).", "single points in r²SCAN, HSE06, DD-PBE0, HISS, with the search for lower states, in our DFT code (155 atoms): 100 s on one H100.", "single points in HSE06, with the search for lower states, in our DFT code (155 atoms): 36 s on one H100."]}